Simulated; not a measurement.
{"formula": "Ca3Ga2Si2", "space_group": "Immm", "property": "orbital make-up of the electronic states", "method": {"name": "r²SCAN, with Löwdin's projections of the states", "program": "our DFT code", "known_error": "In our tests on 61 crystals, our DFT code and VASP agreed within 0.05 eV on a centre and 1 point on a share nine times in ten, but another choice of orbitals often changes a share by 10 to 60% of itself, and typically moves a centre by 0.1 eV, or by 0.3 for an early metal's d and 0.7 for a metal's p."}, "notes": ["Our DFT code projects the states on free atoms' orbitals, made orthogonal by Löwdin's method, and our own script averages over energy, so counts and shares are approximate.", "A shell's centre is the mean energy of the middle 80% of its filled states, over all its element's atoms, and its marks are the means around their 10% and 90% points. Its count includes its share of the bonds, so a formally empty shell has one too.", "Energies are from the Fermi level, and states are counted down to −17 eV. A shell may have gaps between its marks, so its centre is a mean and needn't be a level. Weight in a distant band can pull a mark far out, and the centre too.", "Densities of states are of both spins, and are converged to about 5%, except beside narrow peaks and in dips. Those at the Fermi level are averaged over about 0.1 eV, so beside a steep edge they take in its tail.", "The rest of the states lies in shells that aren't named, such as most elements' outer s, or in no orbital, as between the atoms. Most metals' empty p shells aren't projected on, so their neighbours' counts and shares take in part of that weight.", "The empty d shell of Ca is projected on for the shares, and not for the counts.", "The d shell of Ca is wide enough to take in part of the neighbours' states, so its weight at the Fermi level can be too high."], "structure": {"cell": {"a": 4.037, "b": 4.496, "c": 18.151}, "sites": [["Ca", "2a", 0, 0, 0], ["Ca", "4j", 0.5, 0, 0.1845], ["Ga", "4i", 0, 0, 0.4335], ["Si", "4j", 0.5, 0, 0.3578]], "relaxed_in": "r²SCAN", "starting_structure": "a calculated one, made by putting other elements into a structure from the Materials Project or the Crystallography Open Database and relaxing it with the learned potential PET-OMat"}, "values": {"filled_shells": {"Ga 4s": {"electrons_per_atom": 1.1, "centre_eV": -7.27, "lower_mark_eV": -9.8, "upper_mark_eV": -3.4}, "Ga 4p": {"electrons_per_atom": 2.7, "centre_eV": -3.1, "lower_mark_eV": -7.9, "upper_mark_eV": -0.7}, "Si 3p": {"electrons_per_atom": 3.7, "centre_eV": -2.31, "lower_mark_eV": -5.2, "upper_mark_eV": -1.0}}, "states_at_the_fermi_level_per_eV_per_atom": 0.24, "mean_states_per_eV_per_atom_in_ranges_from_the_fermi_level": {"−1.5 to 0 eV": 0.39, "−0.3 to 0 eV": 0.25, "0 to 0.3 eV": 0.24, "0 to 1.5 eV": 0.43}, "shares_at_the_fermi_level_percent": {"Ca 3d": 48, "Ga 4p": 24, "Si 3p": 17, "Ga 4s": 5, "the rest": 6}, "states_at_the_fermi_level_per_eV_per_atom_of_its_element": {"Ca 3d": 0.27, "Ga 4s": 0.038, "Ga 4p": 0.2, "Si 3p": 0.14}}, "ground_state": {"method": "r²SCAN", "program": "our DFT code", "energy_above_hull_meV_per_atom": 0, "magnetic_order": "none"}, "notes_on_the_results": {"notes": ["Within 1.5 eV of the Fermi level the density of states, per eV and atom and averaged over about 0.1 eV, is highest (0.67) at −1.30 eV. Within 1.5 eV of the Fermi level it is lowest (0.20) at −0.35 eV."]}, "run_times": {"this_property": ["Our DFT code, r²SCAN single point with density of states, 2 runs (7 atoms, 9×9×9 k-mesh, 17×17×17 k-mesh for the density of states): 26 to 28 s each on 16 vCPUs (AMD EPYC).", "Of these, the runs added for the analysis of the shells (methods run: r²SCAN) used 6.9 vCPU-minutes.", "Of these, the runs added for the analysis of the Fermi level (methods run: r²SCAN) used 7.5 vCPU-minutes.", "A calculation may also rest on runs that weren't added for it."]}}